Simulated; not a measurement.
{"material": "amorphous La₂Hf₂O₇", "defect": "Pb in place of Hf", "method": "These results are calculated by density functional theory, in the hybrid HSE06 unless a key names another functional. The film is modelled by 6 periodic cells, with no surface, which were chosen from 8 for a low energy and a wide gap. First the learned potential PET-MAD-S 1.6 quenched them from the melt at about 80 K/ps, with springs to keep hot anions from pairing. r²SCAN then aged each by keeping whichever of over 100 local disturbances lowered it, and r²SCAN+rVV10 relaxed it to zero stress. Plain r²SCAN then relaxed its atoms once more. Each site is a random Hf atom of a cell. The film only relaxes about the defect, and isn't melted or annealed with it, so an impurity that was there during growth may be bonded otherwise. Our plane-wave PAW DFT code relaxed each charge at fixed volume and spin, first in r²SCAN (500 eV) from distorted starts and from the neighbouring charges' structures, and then in HSE06 (450 eV) from the best of those, at Γ. Spin–orbit coupling and zero-point motion are left out. Charged cells have Kumagai and Oba's correction, and vertical levels that of Gake et al., both in our own code, with the film's dielectric constants from perturbation theory in r²SCAN, at Γ in one to three of its cells.", "known_error": "In our tests, mostly on vacancies, H and main-group guests in oxides and nitrides, a site's thermodynamic level in HSE06 moved by 0.05 eV in VASP at the same structures (root mean square), by 0.2 in a cell four times as large, and by 0.2 with 60% more starts, which moved a mean of six sites by 0.1. Most hardly moved, and a few by 1 eV or more. Those starts moved HSE06's vertical levels by 0.4 eV, and formation energies in both HSE06 and r²SCAN by 0.2, apart from two sites in Si₃N₄. Where we compared them, HSE06's gaps of such cells lay from about 1.5 eV under measured ones (SiO₂ and AlN) to about 1 over (Nb₂O₅), so whether a level near an edge is in a real film's gap isn't settled.", "check_against_measurements": "In HSE06, eleven vertical levels in amorphous oxides were 0.9 eV from measured absorption, photoemission and detrapping energies (root mean square), which misses our bar of 0.6, though an absorption also has the attraction that these leave out. The error in a change was 1.2 eV, against 2.1 for predicting none. HSE06's thermodynamic levels in two silicate glasses failed against redox potentials in melts: under 80% of pairs were in order, and changes were worse than predicting none. A melt compensates each charge and these cells don't, and the errors follow the defect's charge, by about 1 eV for each unit.", "definitions": "A level is the Fermi level at which two relaxed charges are equal in energy, whatever barrier lies between them. A vertical level keeps the atoms of its first charge, and has no attraction between electron and hole. Each method's edges are its own highest filled and lowest empty levels of the same cell with nothing added. They can be tail states, and they and the film's own traps can lie on the miscoordinated atoms that a fast quench leaves. U is the level at which a charge gains an electron less that at which it loses one. It is given only at sites where every carrier is on or beside the defect, and the spin on the Pb changes in both steps with no bond between anions made or broken, so its mean needn't be the difference of the mean levels. A carrier counts as spread if under about half of it lies in a sphere of 15 atoms' volume. So small a cell can't hold a shallow, hydrogen-like state. A state with no unpaired electron is spin-restricted. Each method has its own state of each charge, which is the lowest that it found, except that one with a spread carrier has to be 0.7 eV lower to count, and one with a carrier trapped elsewhere 0.5 eV. Charges that weren't tried can be lower, as the film itself can trap further carriers. A bond is any contact within 0.45 Å of the covalent radii's sum that no third atom bridges at over 80°. Formation energies have the Fermi level at the method's own valence edge, and exchange atoms with fcc Pb and hcp Hf. They leave out what the glass itself gained, where undoing the defect shows a gain. If the Pb held all the change, its formal valence would be the charge plus 4.", "charges_tried": ["+1", "0", "−1", "−2"], "sites": 6, "levels": [{"charges": "+1/0", "above_valence_edge_in_hse06_ev": {"mean": 0.74, "standard_deviation": 0.23, "sites": 6}, "below_conduction_edge_in_hse06_ev": {"mean": 4.59, "standard_deviation": 0.18, "sites": 6}, "above_valence_edge_by_site_in_hse06_ev": [0.84, 0.28, 0.87, 0.87, 0.77, 0.82], "above_valence_edge_where_all_carriers_are_on_or_beside_the_defect_in_hse06_ev": {"mean": 0.55, "standard_deviation": 0.38, "sites": 2}, "above_valence_edge_in_r2scan_ev": {"mean": 0.08, "standard_deviation": 0.23, "sites": 6}, "notes_on_hse06": ["At 4 of the 6 sites a carrier lies mainly on the film's atoms beyond the defect's first neighbours at charge +1, in a trap that the film has anyway or that the defect made.", "At 2 of the 6 sites the spin changes on the atoms beside the Pb, and hardly on the Pb itself."]}, {"charges": "0/−1", "above_valence_edge_in_hse06_ev": {"mean": 2.82, "standard_deviation": 0.39, "sites": 6}, "below_conduction_edge_in_hse06_ev": {"mean": 2.51, "standard_deviation": 0.34, "sites": 6}, "above_valence_edge_by_site_in_hse06_ev": [2.79, 2.37, 3.23, 2.58, 3.36, 2.62], "above_valence_edge_in_r2scan_ev": {"mean": 1.97, "standard_deviation": 0.39, "sites": 6}}, {"charges": "−1/−2", "above_valence_edge_in_hse06_ev": {"mean": 1.69, "standard_deviation": 0.45, "sites": 6}, "below_conduction_edge_in_hse06_ev": {"mean": 3.64, "standard_deviation": 0.49, "sites": 6}, "above_valence_edge_by_site_in_hse06_ev": [2.13, 1.9, 1.16, 2.02, 1.86, 1.08], "above_valence_edge_in_r2scan_ev": {"mean": 1.01, "standard_deviation": 0.45, "sites": 6}}, {"charges": "0/−2", "above_valence_edge_in_hse06_ev": {"mean": 2.26, "standard_deviation": 0.26, "sites": 6}, "below_conduction_edge_in_hse06_ev": {"mean": 3.07, "standard_deviation": 0.26, "sites": 6}, "above_valence_edge_by_site_in_hse06_ev": [2.46, 2.14, 2.19, 2.3, 2.61, 1.85], "above_valence_edge_in_r2scan_ev": {"mean": 1.49, "standard_deviation": 0.25, "sites": 6}}], "vertical_levels": [{"from_charge": "+1", "to_charge": "0", "above_valence_edge_in_hse06_ev": {"mean": 2.25, "standard_deviation": 0.27, "sites": 2}, "below_conduction_edge_in_hse06_ev": {"mean": 3.03, "standard_deviation": 0.14, "sites": 2}, "above_valence_edge_by_site_in_hse06_ev": [null, 2.06, null, null, null, 2.44], "notes_on_hse06": ["At 4 of the 6 sites there is no value, as a carrier lay away from the defect, the orbital nearest the gap wasn't the defect's, the changed state wasn't found on it, or a calculation failed. The mean leaves such sites out."]}, {"from_charge": "0", "to_charge": "−1", "above_valence_edge_in_hse06_ev": {"mean": 4.41, "standard_deviation": 0.5, "sites": 6}, "below_conduction_edge_in_hse06_ev": {"mean": 0.92, "standard_deviation": 0.44, "sites": 6}, "above_valence_edge_by_site_in_hse06_ev": [4.19, 3.82, 5.02, 4.17, 5.02, 4.24]}, {"from_charge": "−1", "to_charge": "0", "above_valence_edge_in_hse06_ev": {"mean": 1.28, "standard_deviation": 0.33, "sites": 6}, "below_conduction_edge_in_hse06_ev": {"mean": 4.05, "standard_deviation": 0.32, "sites": 6}, "above_valence_edge_by_site_in_hse06_ev": [1.42, 1.03, 1.58, 1.07, 1.7, 0.88]}, {"from_charge": "−1", "to_charge": "−2", "above_valence_edge_in_hse06_ev": {"mean": 3.45, "standard_deviation": 0.31, "sites": 6}, "below_conduction_edge_in_hse06_ev": {"mean": 1.88, "standard_deviation": 0.27, "sites": 6}, "above_valence_edge_by_site_in_hse06_ev": [3.41, 3.24, 3.62, 3.24, 4.0, 3.21]}, {"from_charge": "−2", "to_charge": "−1", "above_valence_edge_in_hse06_ev": {"mean": 0.69, "standard_deviation": 0.34, "sites": 5}, "below_conduction_edge_in_hse06_ev": {"mean": 4.64, "standard_deviation": 0.36, "sites": 5}, "above_valence_edge_by_site_in_hse06_ev": [0.99, 0.64, null, 0.96, 0.71, 0.15], "notes_on_hse06": ["At 1 of the 6 sites there is no value, as a carrier lay away from the defect, the orbital nearest the gap wasn't the defect's, the changed state wasn't found on it, or a calculation failed. The mean leaves such sites out."]}], "u_by_charge_in_hse06_ev": {"−1": {"mean": -1.13, "standard_deviation": 0.66, "sites": 6}}, "states_in_hse06": [{"charge": "+1", "sites_by_where_its_carriers_lie": {"some trapped elsewhere in the film": 4, "on or beside the defect": 2}, "sites_where_it_is_the_lowest_of_the_charges_tried_somewhere_in_the_gap": 6, "sites_by_unpaired_electrons": {"1": 6}, "sites_by_element_with_most_spin": {"O": 6}, "the_guests_spin_and_bonds_are_of": "the 2 of these sites with no carrier elsewhere", "spin_on_the_added_Pb_where_the_state_has_unpaired_electrons": {"mean": -0.01, "standard_deviation": 0.0, "sites": 2}, "bonds_of_the_added_Pb": {"O": {"mean_number": 5.0, "mean_length_angstrom": 2.12}}, "formation_energy_in_r2scan_ev": {"mean": 8.38, "standard_deviation": 0.25, "sites": 6}}, {"charge": "0", "sites_where_it_is_the_lowest_of_the_charges_tried_somewhere_in_the_gap": 6, "sites_by_unpaired_electrons": {"0": 6}, "bonds_of_the_added_Pb": {"O": {"mean_number": 5.5, "mean_length_angstrom": 2.14}}, "formation_energy_in_r2scan_ev": {"mean": 8.46, "standard_deviation": 0.26, "sites": 6}}, {"charge": "−1", "sites_by_where_its_carriers_lie": {"on or beside the defect": 6}, "sites_where_it_is_the_lowest_of_the_charges_tried_somewhere_in_the_gap": 0, "sites_by_unpaired_electrons": {"1": 6}, "sites_by_element_with_most_spin": {"Pb": 3, "O": 3}, "spin_on_the_added_Pb_where_the_state_has_unpaired_electrons": {"mean": 0.27, "standard_deviation": 0.03, "sites": 6}, "bonds_of_the_added_Pb": {"O": {"mean_number": 5.0, "mean_length_angstrom": 2.29}}, "formation_energy_in_r2scan_ev": {"mean": 10.43, "standard_deviation": 0.65, "sites": 6}}, {"charge": "−2", "sites_by_where_its_carriers_lie": {"on or beside the defect": 6}, "sites_where_it_is_the_lowest_of_the_charges_tried_somewhere_in_the_gap": 6, "sites_by_unpaired_electrons": {"0": 6}, "bonds_of_the_added_Pb": {"O": {"mean_number": 3.8, "mean_length_angstrom": 2.34}, "La": {"mean_number": 0.2, "mean_length_angstrom": 3.65}}, "formation_energy_in_r2scan_ev": {"mean": 11.44, "standard_deviation": 0.68, "sites": 6}}], "film": {"cells": 6, "atoms_in_a_cell": {"Hf": 20, "La": 20, "O": 70}, "atoms_of_all_its_cells_by_number_of_bonds_in_r2scan": {"Hf": {"5": 11, "6": 97, "7": 12}, "La": {"5": 4, "6": 22, "7": 49, "8": 41, "9": 4}, "O": {"2": 1, "3": 117, "4": 283, "5": 19}}, "density_in_r2scan_rvv10_g_per_cm3": 7.65, "static_dielectric_constant_in_r2scan": 21.95, "electronic_dielectric_constant_in_r2scan": 4.19, "gap_in_hse06_ev": 5.33, "gap_in_r2scan_ev": 4.24, "cells_found_to_trap_one_hole_stably_with_nothing_added_in_hse06": "6 of 6", "level_of_that_hole_above_valence_edge_in_hse06_ev": {"mean": 0.78, "standard_deviation": 0.09, "sites": 6}, "cells_found_to_trap_one_electron_stably_with_nothing_added_in_hse06": "6 of 6", "level_of_that_electron_above_valence_edge_in_hse06_ev": {"mean": 4.6, "standard_deviation": 0.2, "sites": 6}}, "run_times": ["a batch of r²SCAN relaxations in our DFT code, 129 runs (110 atoms): 16 to 878 s each on 16 vCPUs (AMD EPYC, Intel Xeon).", "a batch of HSE06 relaxations in our DFT code, 37 runs (110 atoms): 62 to 2,436 s each on 16 vCPUs (AMD EPYC).", "a batch of HSE06 single points in our DFT code, 6 runs (110 atoms): 353 to 439 s each on 16 vCPUs (AMD EPYC)."]}